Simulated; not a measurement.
{"formula": "TlGaSe2", "space_group": "I4/mcm", "property": "Seebeck coefficient against doping and temperature", "of": {"carriers": "electrons"}, "method": {"name": "Boltzmann equation at a constant relaxation time, on HSE06's bands with spin–orbit coupling, as our own script fitted them to its levels and r²SCAN's", "program": "The DFT code and BoltzTraP2 26.3.1", "known_error": "In our tests on 16 doped crystals with gaps under 1 eV in r²SCAN, it missed 66 measured coefficients by 20 μV/K in the median, and nine in ten by under 70."}, "notes": ["BoltzTraP2 interpolated the bands from 107 k-points that symmetry leaves distinct, and misses further points near the edges by about 1 meV.", "Each mass is that of one parabolic band with as many electrons and the same conductivity or Seebeck coefficient. Those are of the electrons alone, and count the undoped crystal's own among them.", "The values without an axis are for grains of all orientations side by side.", "While one sign of carrier conducts, the coefficient depends on how the relaxation time changes with energy, and not on its length. The second set of values has scattering in proportion to the density of states, which in doped crystals missed measurements by more, nearly always falling short, and sometimes had the wrong sign.", "Doping only moves the Fermi level in the static crystal's bands, which is crude at 10²¹ per cm³. Phonon drag and polarons are left out, and whether the crystal can be so doped or so heated isn't calculated.", "The remaining notes are on the crystal's structure and ground state.", "The measured crystal that matches it was made under high pressure, and may be only metastable at normal pressure.", "Without spin–orbit coupling, a narrow gap in r²SCAN+rVV10 of a compound of Sb, Te, Hg or Tl can be too wide as well as too narrow.", "With spin–orbit coupling a gap in r²SCAN+rVV10 is usually too narrow, so it needn't be nearer the real one than the gap without."], "caution": "Some of these results are doubtful; see the notes after them.", "values": {"net_doping_per_cm3": [1e+18, 1e+19, 1e+20, 1e+21], "seebeck_coefficient_microvolt_per_K": {"300 K": [-367, -181, -59, null], "600 K": [-463, -271, -114, null], "900 K": [-358, -328, -158, null]}, "seebeck_coefficient_with_scattering_by_density_of_states_microvolt_per_K": {"300 K": [-314, -136, -31, null], "600 K": [-406, -215, -68, null], "900 K": [-396, -267, -104, null]}, "seebeck_coefficient_by_axis_microvolt_per_K": {"a": {"300 K": [-362, -176, -54, null], "600 K": [-453, -262, -105, null], "900 K": [-230, -314, -148, null]}, "c": {"300 K": [-371, -186, -64, null], "600 K": [-472, -279, -120, null], "900 K": [-493, -340, -165, null]}}, "conductivity_over_relaxation_time_1e18_per_ohm_m_s": {"300 K": [0.079, 0.78, 7.4, null], "600 K": [0.076, 0.76, 7.4, null], "900 K": [0.11, 0.75, 7.3, null]}, "conductivity_over_relaxation_time_by_axis_1e18_per_ohm_m_s": {"a": {"300 K": [0.06, 0.58, 4.9, null], "600 K": [0.055, 0.54, 4.8, null], "900 K": [0.084, 0.51, 4.7, null]}, "c": {"300 K": [0.12, 1.2, 12, null], "600 K": [0.12, 1.2, 12, null], "900 K": [0.16, 1.2, 13, null]}}, "undoped_seebeck_coefficient_microvolt_per_K": {"600 K": -116, "900 K": -102}, "undoped_seebeck_coefficient_with_scattering_by_density_of_states_microvolt_per_K": {"600 K": -470, "900 K": -326}, "undoped_seebeck_coefficient_by_axis_microvolt_per_K": {"a": {"600 K": 161, "900 K": 117}, "c": {"600 K": -672, "900 K": -489}}, "undoped_conductivity_over_relaxation_time_1e18_per_ohm_m_s": {"600 K": 0.004, "900 K": 0.073}, "undoped_conductivity_over_relaxation_time_by_axis_1e18_per_ohm_m_s": {"a": {"600 K": 0.004, "900 K": 0.07}, "c": {"600 K": 0.004, "900 K": 0.079}}, "undoped_carriers_of_each_sign_per_cm3": {"600 K": 3.2e+16, "900 K": 6e+17}, "fermi_level_above_the_conduction_band_bottom_eV": {"300 K": [-0.04, 0.03, 0.19, null], "600 K": [-0.15, -0.02, 0.18, null], "900 K": [-0.25, -0.08, 0.16, null]}, "conductivity_mass_in_electron_masses": {"300 K": [0.36, 0.36, 0.38, null], "600 K": [0.37, 0.37, 0.38, null], "900 K": [0.38, 0.38, 0.38, null]}, "seebeck_mass_in_electron_masses": {"300 K": [0.37, 0.38, 0.43, null], "600 K": [0.4, 0.4, 0.45, null], "900 K": [0.43, 0.43, 0.47, null]}, "highest_power_factor_over_relaxation_time_1e10_W_per_m_K2_s": {"300 K": 2.8, "600 K": 10, "900 K": 20}, "doping_at_that_power_factor_per_cm3": {"300 K": 3e+20, "600 K": 3e+20, "900 K": 3e+20}, "seebeck_coefficient_at_that_power_factor_microvolt_per_K": {"300 K": -37, "600 K": -73, "900 K": -103}, "with_a_coefficient_of_at_least_100_microvolt_per_K": {"highest_power_factor_over_relaxation_time_1e10_W_per_m_K2_s": {"300 K": 2.8, "600 K": 9.7}, "doping_at_that_power_factor_per_cm3": {"300 K": 3e+19, "600 K": 1e+20}, "seebeck_coefficient_at_that_power_factor_microvolt_per_K": {"300 K": -118, "600 K": -101}}, "gap_of_these_bands_eV": 0.73}, "structure": {"cell": {"a": 8.025, "c": 6.42}, "sites": [["Tl", "4a", 0, 0, 0.25], ["Ga", "4b", 0, 0.5, 0.25], ["Se", "8h", 0.1613, 0.6613, 0]], "relaxed_in": "r²SCAN+rVV10", "starting_structure": "a measured one from the Crystallography Open Database"}, "ground_state": {"method": "r²SCAN+rVV10", "program": "dft", "energy_above_hull_meV_per_atom": 0, "magnetic_order": "none"}, "notes_on_the_results": {"notes": ["The bands are r²SCAN's, corrected by a fit to HSE06's own levels at 36 k-points. Near the edges the fit misses a point that is left out of it by about 1 meV, on average.", "The bands have a gap of 0.73 eV, against a gap of 0.56 eV in r²SCAN with spin–orbit coupling.", "Within 0.3 eV of their bottom, the conduction bands have minima at the zone-boundary point k = (1, 0, 0) (one valley). Here k is in the reciprocal axes of the conventional cell. Valleys with a barrier of under 15 meV between them count as one.", "The undoped crystal's own electrons and holes change the coefficient by 10 μV/K or more up to 10¹⁸ per cm³ at 900 K, and the second set's often at heavier doping and lower temperature too. Those values hang on the gap, and on giving electrons and holes the same relaxation time.", "The undoped values hang on the gap, and the coefficient above all on the assumption that electrons and holes have the same relaxation time. At 600 K they hold only for a perfect crystal, since a real one's defects can outnumber so few carriers. At 300 K the gap is too wide for the sums to give them.", "A null Seebeck coefficient at one doping is where the Fermi level would lie over 0.5 eV beyond the gap, which wasn't calculated.", "The highest power factor is sought among the dopings of 10¹⁷ to 10²¹ per cm³ that give the coefficient the carriers' own sign, and leave the Fermi level within 0.5 eV of the gap. At 300 and 600 K its coefficient is under 100 μV/K in size, so the carriers' own conduction of heat would leave a poor thermoelectric."]}, "run_times": {"this_property": ["r²SCAN single point, 2 runs (8 atoms): 6 s (45 k-points) and 8 s (192 k-points) on 4 vCPUs (AMD EPYC).", "r²SCAN single point with band energies, 3 runs (8 atoms, 5×5×5 k-mesh): from 9 s (bands at 18 k-points) to 19 s (bands at 95 k-points) on 4 vCPUs (AMD EPYC), summing to 37 s.", "r²SCAN+SOC single point with band energies, 3 runs (8 atoms, 96 k-points): from 10 s (bands at 27 k-points) to 15 s (bands at 49 k-points) on 16 vCPUs (Intel Xeon), summing to 40 s.", "r²SCAN+SOC single point with band energies, 2 runs (8 atoms, 96 k-points): 27 s (bands at 6 k-points) and 37 s (bands at 7 k-points) on 4 vCPUs (Intel Xeon).", "Gaussian-process model of a hybrid's correction to the bands, 3 runs: 1 to 2 s each on 4 vCPUs, summing to 4 s.", "HSE06+SOC single point with band energies, 2 runs (8 atoms, 3×3×3 k-mesh, light settings): 69 s (bands at 18 k-points) and 72 s (bands at 12 k-points) on 16 vCPUs (Intel Xeon).", "BoltzTraP2, band interpolation and Boltzmann transport (8 atoms, 3 bands, 107 irreducible k-points): 3 s on 4 vCPUs (AMD EPYC).", "BoltzTraP2, band interpolation and search for valleys (8 atoms, 3 bands, 107 irreducible k-points): 2 s on 4 vCPUs (Intel Xeon).", "Together these used 57 vCPU-minutes."]}}